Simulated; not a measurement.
{"formula": "SrNbO2N", "space_group": "Ima2", "property": "Raman spectrum", "method": {"name": "harmonic modes at Γ, from force constants, Born charges and Raman tensors by perturbation theory in r²SCAN, with Placzek's formula for a powder's areas at 532 nm and 300 K, off resonance", "program": "The DFT code, with our own scripts for the modes, their symmetries and their areas", "known_error": "In our tests on 40 insulators, half of 110 measured Raman lines were met within 1.4%, and nine in ten within 7%; none of those crystals had an imaginary mode at Γ."}, "notes": ["Strongest means of largest area. Widths aren't calculated, and a narrow line may stand taller.", "A mode whose frequency is imaginary or zero has no Raman strength.", "Only a few kinds of bond are examined in naming a mode's motion, so it may also stretch others.", "A negative frequency is an imaginary one.", "Stability away from Γ wasn't calculated.", "The remaining notes are on the crystal's structure and ground state.", "The gap in r²SCAN is typically 20 to 30% too narrow, by our tests."], "caution": "Some of these results are doubtful; see the notes after them.", "structure": {"cell": {"a": 7.995, "b": 5.768, "c": 5.832}, "sites": [["Sr", "4a", 0, 0, 0], ["Nb", "4b", 0.25, 0.0134, 0.5003], ["O", "4a", 0, 0, 0.4517], ["O", "4b", 0.25, 0.7204, 0.6688], ["N", "4b", 0.25, 0.2218, 0.7397]], "relaxed_in": "r²SCAN", "starting_structure": "a calculated one from the Open Quantum Materials Database"}, "values": {"lines_allowed_by_symmetry": 27, "strongest_line_cm-1": null, "strongest_line_percent_of_area": null, "strongest_line_efficiency_1e-9_per_cm_per_sr": null, "total_efficiency_1e-9_per_cm_per_sr": null, "lines": [{"frequency_cm-1": -83, "symmetry": "B1", "area_percent_of_strongest": null, "kinetic_energy_and_motion": "O 70%, N 18%"}, {"frequency_cm-1": 77, "symmetry": "A2", "area_percent_of_strongest": null, "kinetic_energy_and_motion": "O 72%, N 24%"}, {"frequency_cm-1": 120, "symmetry": "B2", "area_percent_of_strongest": null, "kinetic_energy_and_motion": "Sr 55%, O 27%"}, {"frequency_cm-1": 130, "symmetry": "B1", "area_percent_of_strongest": null, "kinetic_energy_and_motion": "Sr 88%"}, {"frequency_cm-1": 135, "symmetry": "A2", "area_percent_of_strongest": null, "kinetic_energy_and_motion": "Sr 99%"}, {"frequency_cm-1": 143, "symmetry": "B2", "area_percent_of_strongest": null, "kinetic_energy_and_motion": "Sr 99%"}, {"frequency_cm-1": 145, "symmetry": "A1", "area_percent_of_strongest": null, "kinetic_energy_and_motion": "Sr 54%, Nb 25%"}, {"frequency_cm-1": 156, "symmetry": "B1", "area_percent_of_strongest": null, "kinetic_energy_and_motion": "Sr 61%, Nb 22%, O 16%"}, {"frequency_cm-1": 167, "symmetry": "A1", "area_percent_of_strongest": null, "kinetic_energy_and_motion": "O 62%, N 29%"}, {"frequency_cm-1": 210, "symmetry": "B1", "area_percent_of_strongest": null, "kinetic_energy_and_motion": "O 43%, Nb 34%, N 23%; stretches Nb–O"}, {"frequency_cm-1": 240, "symmetry": "B2", "area_percent_of_strongest": null, "kinetic_energy_and_motion": "O 74%, Nb 15%"}, {"frequency_cm-1": 249, "symmetry": "A1", "area_percent_of_strongest": null, "kinetic_energy_and_motion": "Nb 73%, O 21%"}, {"frequency_cm-1": 273, "symmetry": "A2", "area_percent_of_strongest": null, "kinetic_energy_and_motion": "O 63%, N 35%"}, {"frequency_cm-1": 283, "symmetry": "B2", "area_percent_of_strongest": null, "kinetic_energy_and_motion": "Nb 77%, O 19%"}, {"frequency_cm-1": 291, "symmetry": "A1", "area_percent_of_strongest": null, "kinetic_energy_and_motion": "O 82%"}, {"frequency_cm-1": 320, "symmetry": "A1", "area_percent_of_strongest": null, "kinetic_energy_and_motion": "N 51%, Nb 25%, O 24%"}, {"frequency_cm-1": 326, "symmetry": "B2", "area_percent_of_strongest": null, "kinetic_energy_and_motion": "O 45%, Nb 35%, N 20%"}, {"frequency_cm-1": 337, "symmetry": "A2", "area_percent_of_strongest": null, "kinetic_energy_and_motion": "Nb 95%"}, {"frequency_cm-1": 425, "symmetry": "B1", "area_percent_of_strongest": null, "kinetic_energy_and_motion": "O 70%, N 29%"}, {"frequency_cm-1": 436, "symmetry": "B2", "area_percent_of_strongest": null, "kinetic_energy_and_motion": "N 54%, O 41%"}, {"frequency_cm-1": 438, "symmetry": "A2", "area_percent_of_strongest": null, "kinetic_energy_and_motion": "O 63%, N 37%"}, {"frequency_cm-1": 530, "symmetry": "B2", "area_percent_of_strongest": null, "kinetic_energy_and_motion": "O 79%, N 16%; stretches Nb–O"}, {"frequency_cm-1": 569, "symmetry": "B1", "area_percent_of_strongest": null, "kinetic_energy_and_motion": "O 83%, N 16%; stretches Nb–O"}, {"frequency_cm-1": 574, "symmetry": "A1", "area_percent_of_strongest": null, "kinetic_energy_and_motion": "O 88%; stretches Nb–O"}, {"frequency_cm-1": 596, "symmetry": "B2", "area_percent_of_strongest": null, "kinetic_energy_and_motion": "O 74%, N 20%; stretches Nb–O"}, {"frequency_cm-1": 772, "symmetry": "A1", "area_percent_of_strongest": null, "kinetic_energy_and_motion": "N 88%; stretches Nb–N"}, {"frequency_cm-1": 960, "symmetry": "B2", "area_percent_of_strongest": null, "kinetic_energy_and_motion": "N 72%, O 26%; stretches Nb–N"}], "optical_modes_by_where_symmetry_allows_them": {"Raman": "5A2", "Raman and infrared": "7A1 + 6B1 + 9B2"}, "mean_electronic_permittivity": 5.91}, "ground_state": {"method": "r²SCAN", "program": "dft", "energy_above_hull_meV_per_atom": 0, "magnetic_order": "none"}, "notes_on_the_results": {"notes": ["By the unsettled areas, the line of largest area above 50 cm⁻¹, at 320 cm⁻¹ and of symmetry A1, has an efficiency of 2540 × 10⁻⁹ per cm and steradian, and 26% of the area of all the transverse lines above 50 cm⁻¹. Together, they have 9875 × 10⁻⁹ per cm and steradian.", "No strongest line or area counts as a value, since the structure is unstable as calculated.", "In the vibration at 320 cm⁻¹, with the largest move of an atom taken as 0.1 Å, the first-order changes of length include −0.02 to +0.02 Å for Nb–N (1.84 to 2.16 Å long), −0.04 to +0.01 Å for Nb–O (1.95 to 2.02 Å long, and changing most at 1.95), −0.03 to 0.00 Å for Sr–O (2.57 to 2.90 Å long, and changing most at 2.57) and −0.07 to +0.07 Å for Sr–N (2.82 to 2.92 Å long).", "For the three strongest lines by the unsettled areas, the sites with at least 15% of the kinetic energy are: N (51%), Nb (25%) and O2 (23%) in the A1 line at 320 cm⁻¹; O2 (42%), Nb (35%) and N (20%) in the B2 line at 326 cm⁻¹; O1 (53%), O2 (20%) and Nb (15%) in the B2 line at 240 cm⁻¹. An element's sites are numbered in the structure's order.", "With a least direct gap of only 1.90 eV in r²SCAN, the Raman strengths are rough, and in our test a gap of 1.2 eV gave ZnO the wrong strongest line. They grow fast as a gap narrows, so any error in the gap shows in them, and a laser of 2.33 eV that is near the real gap, or above it, gives other strengths, by resonance.", "An imaginary frequency means that in r²SCAN the crystal would distort along that vibration. Moving the atoms along the vibration at 83i cm⁻¹ would lower the space group to Cc.", "Polar modes are given at their transverse frequencies, with only the Raman area that is scattered within about 15 cm⁻¹ of those. Their longitudinal and oblique waves scatter at other frequencies, up to 991 cm⁻¹, and are left out of the lines, the total and the shares."]}, "run_times": {"this_property": ["r²SCAN DFPT Γ-point phonons, permittivity and Born charges with their ground state (10 atoms, 5×5×5 k-mesh, further k-points of its own for the field's response): 34 s on 16 vCPUs (AMD EPYC).", "r²SCAN DFPT Raman tensors and χ⁽²⁾ with their ground state (10 atoms, 4×4×4 k-mesh, 7×7×7 k-mesh for the density and further k-points of its own for the field's response): 1.8 min on 16 vCPUs (AMD EPYC).", "Together these used 38 vCPU-minutes."]}}